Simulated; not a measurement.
{"formula": "Rb4NaPa3Se8", "space_group": "R-3m", "property": "orbital make-up of the electronic states", "method": {"name": "r²SCAN+rVV10, with Löwdin's projections of the states", "program": "our DFT code", "known_error": "In our tests on 61 crystals, our DFT code and VASP agreed within 0.05 eV on a centre and 1 point on a share nine times in ten, but another choice of orbitals often changes a share by 10 to 60% of itself, and typically moves a centre by 0.1 eV, or by 0.3 for an early metal's d and 0.7 for a metal's p."}, "notes": ["Our DFT code projects the states on free atoms' orbitals, made orthogonal by Löwdin's method, and our own script averages over energy, so counts and shares are approximate.", "A shell's centre is the mean energy of the middle 80% of its filled states, over all its element's atoms, and its marks are the means around their 10% and 90% points. Its count includes its share of the bonds, so a formally empty shell has one too.", "Energies are from the valence-band top, and states are counted down to −12 eV, or −17 for Rb 4p, Pa 6d and Se 4p. A shell may have gaps between its marks, so its centre is a mean and needn't be a level. Weight in a distant band can pull a mark far out, and the centre too.", "In reality the 5f states of Pa are much changed by spin–orbit coupling and by correlation, which are left out, so their figures are only a rough guide.", "The shares of the highest filled and the lowest empty state are means over any states that are degenerate with them. Those within 0.3 eV can differ, since a flatter band nearby can outweigh that state.", "The rest of the states lies in shells that aren't named, such as most elements' outer s, or in no orbital, as between the atoms. Most metals' empty p shells aren't projected on, so their neighbours' counts and shares take in part of that weight.", "The d shell of Pa is wide enough to take in part of the neighbours' states, so its weight in the filled states can be too high.", "These states are calculated without spin–orbit coupling, which would split Rb 4p and Se 4p.", "The remaining notes are on the crystal's structure and ground state.", "Few compounds of Pa have been made, so a missing competing phase is likelier than usual.", "A partly filled 5f shell has several states in r²SCAN, and a calculation can end in one that is up to 0.1 eV per atom above the lowest, with another gap and another ranking of the magnetic orders.", "r²SCAN puts the filled 5f levels of protactinium too high and the empty ones too low, so the real gap may be much wider than r²SCAN's.", "r²SCAN+rVV10 can choose the wrong magnetic order, or give one to a crystal that really has none."], "caution": "The crystal's structure or ground state is in some doubt; see the notes after the results.", "values": {"filled_shells": {"Rb 4p": {"electrons_per_atom": 6.0, "centre_eV": -12.43, "lower_mark_eV": -13.0, "upper_mark_eV": -12.0}, "Pa 6d": {"electrons_per_atom": 2.3, "centre_eV": null, "lower_mark_eV": null, "upper_mark_eV": -2.6}, "Pa 5f": {"electrons_per_atom": 1.9, "centre_eV": -1.05, "lower_mark_eV": -3.2, "upper_mark_eV": 0.0}, "Se 4p": {"electrons_per_atom": 4.7, "centre_eV": -3.38, "lower_mark_eV": -4.5, "upper_mark_eV": -2.4}}, "shares_within_0.3_eV_of_the_valence_band_top_percent": {"Pa 5f": 80, "Pa 6d": 14, "Se 4p": 3, "the rest": 3}, "shares_within_0.3_eV_of_the_conduction_band_bottom_percent": {"Pa 5f": 61, "Pa 6d": 27, "Se 4p": 5, "the rest": 7}, "shares_of_the_highest_filled_state_percent": {"Pa 5f": 77, "Pa 6d": 17, "Se 4p": 3, "the rest": 4}, "shares_of_the_lowest_empty_state_percent": {"Pa 6d": 71, "Se 4p": 7, "Pa 5f": 4, "the rest": 17}}, "structure": {"cell": {"a": 8.583, "c": 23.678}, "sites": [["Rb", "3a", 0, 0, 0], ["Rb", "9e", 0.5, 0, 0], ["Na", "3b", 0, 0, 0.5], ["Pa", "9d", 0.5, 0, 0.5], ["Se", "6c", 0, 0, 0.2343], ["Se", "18h", 0.1599, 0.8401, 0.1003]], "relaxed_in": "r²SCAN+rVV10", "starting_structure": "a calculated one from the Alexandria database"}, "ground_state": {"method": "r²SCAN+rVV10", "program": "our DFT code", "energy_above_hull_meV_per_atom": 21, "magnetic_order": "antiferromagnetic", "kind_of_order_is_decided_in_this_method": false}, "notes_on_the_results": {"notes": ["Part of Pa 6d lies far down, among the s bands, which pull its lower mark down to −13.5 eV, and can pull its centre too, which comes out at −4.94 eV, so neither is given as a value.", "The highest energy at which Rb 4p holds most of the states is −11.76 eV, and the next band begins 6.60 eV above that.", "The remaining notes are on the crystal's structure and ground state.", "The ground state's moments on protactinium are the spins alone, without the orbital moments that spin–orbit coupling brings. The real moments on protactinium, and their order, may be quite different, or they may vanish.", "In its magnetic order, a distortion strains the crystal by up to 0.5% and shifts atoms by up to 0.05 Å, which is averaged out in the structure that is given.", "The ground state's band edges weren't searched for again with spin–orbit coupling, so its gap with that may be too wide."]}, "run_times": {"this_property": ["Our DFT code, r²SCAN+rVV10 single point with density of states (32 atoms, 48 k-points, 210-point k-mesh for the density of states, spin-polarised): 21 min on 16 vCPUs (Intel Xeon)."]}}